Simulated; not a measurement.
{"subject": "SnO₂ with Se on 4.17% of the Sn sites (1.1×10²¹ cm⁻³)", "series": ["Dopants on 4.17% of the Sn sites of SnO₂ (1.1×10²¹ cm⁻³)", "Se on Sn in SnO₂"], "host": {"name": "SnO₂", "space_group": "P4_2/mnm", "conventional_vectors_ang": {"a": [4.759, 0.0, 0.0], "b": [0.0, 4.759, 0.0], "c": [0.0, 0.0, 3.201]}, "about": "Its lattice was relaxed beforehand in our DFT code, with r²SCAN.", "conduction_edge_at": "Γ", "valence_edge_at": "Γ"}, "cell": {"about": "One neutral dopant in a periodic cell with the undoped lattice, so the dopants form an ordered array, all of them substitutional, with no pairs, clusters or compensating defects. It doesn't show whether so much can be dissolved, or how much of it would be active in a real sample. In particular, one neutral dopant can't form a negative DX centre by taking another's electron.", "formula": "Sn23O48Se", "nearest_dopants_apart_ang": 9.5, "vectors_ang": [[0.0, 9.519, 0.0], [-9.519, 0.0, 0.0], [4.759, 4.759, 9.603]]}, "structure": {"method": "r²SCAN in VASP 6.6.1 (our patched build), on a k-mesh of 3×3×3, through Γ, with our own optimiser. PBEsol first relaxed 6 starts with no symmetry in a cell of 72 atoms: the dopant on its site, with its neighbours moved out or in, with a bond broken in either of two ways, and shaken. r²SCAN then relaxed the lowest few there, each with the symmetry that it nearly had, and the best once more with no symmetry and a bond stretched. That search was repeated in a cell of 48 atoms, where free electrons cost more, and its best form, if new, was tried too. A form with less symmetry is taken only if it's lower by about 0.03 eV. In r²SCAN, a dopant whose valence differs from the replaced atom's began with a moment, and unless one is given lost it, or was lower without it. A hybrid's own relaxation, which wasn't run, might trap a carrier that this leaves free.", "known_error": "The search can miss a lower form for a dopant with two or more spare electrons. ", "site": "Sn site, beside 6 O", "point_group": "mmm", "keeps_the_site's_symmetry": true, "dopant's_move_ang": 0.0, "bonds_ang": ["O 2.034", "O 2.034", "O 2.044", "O 2.044", "O 2.044", "O 2.044"], "the_replaced_atom's_bonds_ang": ["O 2.058", "O 2.058", "O 2.067", "O 2.067", "O 2.067", "O 2.067"], "atoms_near_the_dopant_ang": ["Se 0.000 0.000 0.000", "O 1.438 1.438 0.000", "O -1.438 -1.438 0.000", "O -0.914 0.914 1.583", "O 0.914 -0.914 1.583", "O -0.914 0.914 -1.583", "O 0.914 -0.914 -1.583", "Sn 0.000 0.000 -3.199", "Sn 0.000 0.000 3.199", "O -3.309 1.458 0.000", "O -1.458 3.309 0.000", "O 1.458 -3.309 0.000", "O 3.309 -1.458 0.000", "Sn 2.375 2.375 1.601", "Sn 2.375 2.375 -1.601", "Sn -2.375 -2.375 1.601", "Sn -2.375 -2.375 -1.601", "Sn -2.378 2.378 1.596", "Sn -2.378 2.378 -1.596", "Sn 2.378 -2.378 1.596", "Sn 2.378 -2.378 -1.596", "O 1.454 1.454 -3.202", "O -1.454 -1.454 3.202", "O -1.454 -1.454 -3.202", "O 1.454 1.454 3.202"]}, "lattice_strain": {"method": "r²SCAN in VASP 6.6.1 (our patched build): the doped cell's stress, less the undoped cell's and corrected for the plane waves' cutoff and the forces left on its atoms, over the host's stiffness. This is the strain that would free the cell, to first order, averaged over the dopant's orientations. It includes the free carriers' own effect. The bands below are at the undoped lattice, and the gap's further change is the undoped host's under this strain, in r²SCAN.", "known_error": "Against measured lattices, for 17 dopants in Si, Ge, diamond, GaAs, GaSb and two oxides, the median error in the strain over the dopants' density was 0.25 Å³, or 9%, with every sign right, which passed our check. In those oxides, Nb's in SrTiO₃ was 1% too large, and Sn's in In₂O₃ 37% too small. It has no layered host.", "mean_linear_strain_percent": -0.028, "by_axis_percent": {"across c": -0.039, "along c": -0.007}, "linear_strain_over_the_dopants'_density_ang3": -0.25, "gap's_further_change_eV": 0.009}, "bands": {"method": "Each method is a self-consistent run in VASP 6.6.1 (our patched build) on the structure above, with a Gaussian smearing of 0.08 eV and no spin–orbit coupling. Our own script unfolds its orbitals by projecting them on the host's Bloch states. A doped cell's band edge is where most of the weight of the host's edge state has gone, so the dopant's own states may lie in the gap beyond it. Where the dopant splits degenerate states, an edge or valley is the mean of those that fold onto one k-point of the cell. Changes are from the same cell with no dopant, and an edge's own shift is against the mean potential at the cores of the host's atoms beyond the dopant's neighbours. A share on an atom is that of the weight within all the atoms' spheres. Carriers count as free where over half of their orbital (or 35%, if that gives a whole number of them) lies on the host's few states nearest the edge, or nearly all on its nearest dozen, and the edge itself holds some. Two filled orbitals that share one such state evenly count as one. The plane waves reach 430 eV, with the PAW files O_GW, Se_GW and Sn_d. Levels are from the doped cell's valence edge, and their ranges are over the k-points that were run. The dopant's own are the states with over a quarter of their weight on it, within the energies that were looked at. For these levels, an edge that isn't well defined is taken as the undoped cell's, aligned by the potential at the cores, or, in a cell with no free carriers or partly filled band, as its lowest empty level, if that is higher.", "known_error": "Which of a dopant's carriers are bound, and its own levels, weren't checked against measurements, and one dopant in a cell can't be a mixture of charge states. Mo on 6.25% of In₂O₃'s In sites has no free electrons here in HSE06, though measured Mo-doped films have 2 to 5×10²⁰ cm⁻³. In our tests on F in ZnO and Al in Si, a cutoff of 620 eV with finer grids moved the meta-GGAs' change of gap, Fermi level and mass by at most 1%. For Al in 54 atoms of Si, a finer k-mesh moved HSE06's by 3%, 1% and under 1%. The array's shape matters. For 147 dopants in two shapes of cell, scaled to one concentration, r²SCAN's change of gap differed by a median of 0.012 eV (28% of it), and for one in ten by over 0.04 eV, or more than its own size.", "HSE06, a screened hybrid": {"k_mesh": "2×2×2, shifted off Γ", "spin": "It was run without spin.", "outcome": "It gives no free carriers.", "undoped_gap_eV": 2.828, "conduction_edge": {"note": "It isn't well defined, since the dopant spreads its weight over levels that lie well apart.", "split_between": [{"shift_eV": -2.123, "weight_percent": 23}, {"shift_eV": 0.461, "weight_percent": 75}]}, "valence_edge": {"shift_eV": 0.006, "weight_kept_percent": 100, "on_the_dopant_percent": 0.0}, "gap_between_the_cell's_filled_and_empty_bands_at_the_k_points_run_eV": 2.299, "conduction_band_at_the_level_that_one_electron_for_each_dopant_would_reach": {"slope_over_the_undoped_band's": 0.91, "with_only_the_seven_nearest_put_down_to_the_array": 0.9, "with_the_array's_own_slowing": 0.8, "weight_kept_percent": 87, "on_the_dopant_percent": 2.5, "mostly_in_its_shell": "p", "on_the_replaced_atom_when_undoped_percent": 2.3}, "impurity_bands_in_the_gap": [{"mean_eV": 0.92, "range_eV": [0.7, 0.98], "filled_percent": 100, "on_the_dopant_percent": 19, "on_its_neighbours_percent": 57, "can_hold_electrons": 2}], "dopant's_own_levels": [{"shell": "p", "range_at_its_few_k_points_eV": [5.53, 5.74], "on_the_dopant_percent": 43}], "energies_looked_at_eV": [-1.2, 6.8], "notes": ["Its k-mesh is too coarse to give a wide band's mean level or filling, and may part one such band into several entries."]}, "r²SCAN, a meta-GGA": {"k_mesh": "4×4×4, shifted off Γ", "spin": "It was run without spin.", "outcome": "It gives no free carriers.", "undoped_gap_eV": 1.787, "conduction_edge": {"note": "It isn't well defined, since the dopant spreads its weight over levels that lie well apart.", "split_between": [{"shift_eV": -1.539, "weight_percent": 29}, {"shift_eV": 0.493, "weight_percent": 69}]}, "valence_edge": {"shift_eV": 0.005, "weight_kept_percent": 100, "on_the_dopant_percent": 0.0}, "gap_between_the_cell's_filled_and_empty_bands_at_the_k_points_run_eV": 1.699, "conduction_band_at_the_level_that_one_electron_for_each_dopant_would_reach": {"slope_over_the_undoped_band's": 0.91, "with_only_the_seven_nearest_put_down_to_the_array": 0.9, "with_the_array's_own_slowing": 0.8, "weight_kept_percent": 86, "on_the_dopant_percent": 2.5, "mostly_in_its_shell": "p", "on_the_replaced_atom_when_undoped_percent": 2.2}, "impurity_bands_in_the_gap": [{"mean_eV": 0.51, "range_eV": [0.24, 0.58], "filled_percent": 100, "on_the_dopant_percent": 18, "on_its_neighbours_percent": 57, "can_hold_electrons": 2}], "dopant's_own_levels": [{"shell": "p", "lies": "in the conduction band", "mean_eV": 4.58, "range_eV": [4.3, 5.13], "filled_percent": 0, "on_the_dopant_percent": 34}], "energies_looked_at_eV": [-1.2, 5.8]}, "TASK, a meta-GGA made for band gaps": {"k_mesh": "4×4×4, shifted off Γ", "spin": "It was run without spin.", "outcome": "It gives no free carriers.", "undoped_gap_eV": 2.653, "conduction_edge": {"note": "It isn't well defined, since the dopant spreads its weight over levels that lie well apart.", "split_between": [{"shift_eV": -2.102, "weight_percent": 21}, {"shift_eV": 0.411, "weight_percent": 76}]}, "valence_edge": {"shift_eV": 0.011, "weight_kept_percent": 100, "on_the_dopant_percent": 0.0}, "gap_between_the_cell's_filled_and_empty_bands_at_the_k_points_run_eV": 2.265, "conduction_band_at_the_level_that_one_electron_for_each_dopant_would_reach": {"slope_over_the_undoped_band's": 0.9, "with_only_the_seven_nearest_put_down_to_the_array": 0.89, "with_the_array's_own_slowing": 0.79, "weight_kept_percent": 86, "on_the_dopant_percent": 3.1, "mostly_in_its_shell": "p", "on_the_replaced_atom_when_undoped_percent": 2.3}, "impurity_bands_in_the_gap": [{"mean_eV": 0.73, "range_eV": [0.54, 0.79], "filled_percent": 100, "on_the_dopant_percent": 19, "on_its_neighbours_percent": 59, "can_hold_electrons": 2}], "dopant's_own_levels": [{"shell": "p", "lies": "in the conduction band", "mean_eV": 5.2, "range_eV": [4.79, 5.84], "filled_percent": 0, "on_the_dopant_percent": 37}], "energies_looked_at_eV": [-1.2, 6.6]}, "LAK, a meta-GGA made for gaps and bonding": {"k_mesh": "4×4×4, shifted off Γ", "spin": "It was run without spin.", "outcome": "It gives no free carriers.", "undoped_gap_eV": 2.197, "conduction_edge": {"note": "It isn't well defined, since the dopant spreads its weight over levels that lie well apart.", "split_between": [{"shift_eV": -1.757, "weight_percent": 25}, {"shift_eV": 0.451, "weight_percent": 72}]}, "valence_edge": {"shift_eV": 0.007, "weight_kept_percent": 100, "on_the_dopant_percent": 0.0}, "gap_between_the_cell's_filled_and_empty_bands_at_the_k_points_run_eV": 1.921, "conduction_band_at_the_level_that_one_electron_for_each_dopant_would_reach": {"slope_over_the_undoped_band's": 0.91, "with_only_the_seven_nearest_put_down_to_the_array": 0.9, "with_the_array's_own_slowing": 0.8, "weight_kept_percent": 86, "on_the_dopant_percent": 2.7, "mostly_in_its_shell": "p", "on_the_replaced_atom_when_undoped_percent": 2.3}, "impurity_bands_in_the_gap": [{"mean_eV": 0.66, "range_eV": [0.43, 0.72], "filled_percent": 100, "on_the_dopant_percent": 19, "on_its_neighbours_percent": 58, "can_hold_electrons": 2}], "dopant's_own_levels": [{"shell": "p", "lies": "in the conduction band", "mean_eV": 4.7, "range_eV": [4.56, 5.06], "filled_percent": 0, "on_the_dopant_percent": 39}], "energies_looked_at_eV": [-1.2, 6.1]}, "agreement": "The methods agree on the number of free carriers."}, "run_times": ["PBEsol relaxation of a doped cell in VASP, 12 runs (48 to 72 atoms): 160 to 915 s each on 8 vCPUs (AMD EPYC, Intel Xeon).", "r²SCAN relaxation of a doped cell in VASP, 6 runs (48 to 72 atoms): 386 to 2,776 s each on 32 vCPUs (AMD EPYC, Intel Xeon).", "r²SCAN relaxation of a doped cell in VASP (48 atoms): 1,609 s on 16 vCPUs (Intel Xeon).", "r²SCAN bands of the doped cell in VASP (72 atoms): 911 s on 32 vCPUs (Intel Xeon).", "r²SCAN stress of the doped cell in VASP (72 atoms): 1,005 s on 32 vCPUs (Intel Xeon).", "r²SCAN stress of the undoped cell in VASP (72 atoms): 1,057 s on 32 vCPUs (AMD EPYC).", "r²SCAN bands of the undoped cell in VASP (72 atoms): 1,164 s on 32 vCPUs (AMD EPYC).", "TASK bands of the doped cell in VASP (72 atoms): 577 s on 32 vCPUs (Intel Xeon).", "TASK bands of the undoped cell in VASP (72 atoms): 666 s on 32 vCPUs (AMD EPYC).", "LAK bands of the doped cell in VASP (72 atoms): 721 s on 32 vCPUs (Intel Xeon).", "LAK bands of the undoped cell in VASP (72 atoms): 1,071 s on 32 vCPUs (Intel Xeon).", "HSE06 bands of the doped cell in VASP (72 atoms): 5,112 s on 32 vCPUs (Intel Xeon).", "HSE06 bands of the undoped cell in VASP (72 atoms): 6,934 s on 32 vCPUs (AMD EPYC)."]}